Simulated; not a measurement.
{"material": "amorphous Fe₆₉B₂₆Ta₅", "nominal_atomic_percent": {"B": 26.0, "Fe": 69.0, "Ta": 5.0}, "how_its_cells_were_made": "The learned potential PET-OMat-S 1.0 cooled 4 melts of about 100 atoms (starting temperature 2500 to 2700 K) at 67 to 73 K/ps, with its pressure corrected to DFT's, to 45% of their starting temperature, and then to 300 K in a few ps. VASP, in r²SCAN at one k-point, with collinear spin from a ferromagnetic start, then relaxed each glass's atoms and volume at 0 K. So fast a quench leaves more disorder than a real glass has, and the composition may really crystallise or unmix.", "cell": "Number 4 of 4. One cell's values scatter about the glass's.", "atoms_in_the_cell": {"B": 27, "Fe": 71, "Ta": 5}, "structure": {"method": "A learned potential's quench, relaxed in r²SCAN by VASP.", "cubic_cell_side_angstrom": 10.225, "positions_angstrom": {"B": [[4.18, 9.74, 10.0], [4.86, 0.95, 2.72], [3.59, 3.7, 4.2], [1.34, 9.75, 9.27], [10.18, 3.39, 0.95], [7.98, 4.05, 3.97], [4.56, 5.09, 3.68], [9.29, 0.17, 7.13], [6.45, 1.73, 8.05], [0.71, 5.56, 8.52], [5.85, 1.85, 3.84], [7.94, 7.17, 5.79], [3.75, 6.84, 8.89], [6.54, 5.36, 1.14], [3.94, 1.28, 6.76], [1.6, 8.57, 2.94], [1.62, 1.44, 4.21], [9.21, 7.72, 3.08], [9.52, 0.31, 0.95], [6.14, 3.06, 6.77], [9.26, 6.3, 8.66], [2.71, 7.34, 2.21], [6.7, 3.21, 3.06], [2.46, 2.85, 8.06], [2.42, 8.51, 6.35], [0.12, 2.32, 3.8], [5.01, 8.19, 4.78]], "Fe": [[4.96, 0.07, 7.98], [2.73, 7.48, 4.53], [7.61, 9.85, 0.38], [9.22, 4.21, 8.08], [6.04, 3.46, 0.58], [8.24, 2.07, 6.9], [5.94, 9.97, 4.04], [8.01, 9.93, 5.55], [6.53, 5.32, 3.13], [2.22, 6.2, 0.2], [3.34, 5.38, 5.47], [9.61, 10.02, 9.17], [8.8, 8.25, 7.46], [6.33, 8.57, 6.37], [5.62, 3.65, 4.83], [8.4, 7.78, 9.79], [3.42, 1.04, 1.32], [4.59, 3.09, 2.53], [2.28, 9.19, 0.79], [5.93, 1.21, 5.96], [10.18, 4.32, 2.92], [4.69, 7.17, 3.08], [7.71, 5.42, 9.8], [3.71, 3.24, 6.31], [10.07, 0.92, 5.32], [8.44, 6.54, 1.75], [7.15, 7.83, 3.92], [10.15, 8.5, 1.19], [6.88, 3.72, 8.5], [0.96, 5.67, 4.85], [5.88, 6.3, 5.23], [8.15, 3.96, 1.73], [1.68, 3.38, 4.7], [2.86, 0.93, 8.93], [4.64, 2.73, 8.35], [3.03, 4.96, 8.26], [4.45, 5.41, 1.53], [3.61, 9.4, 3.04], [0.63, 7.7, 9.04], [5.26, 4.94, 7.14], [6.38, 7.37, 1.27], [10.07, 5.45, 0.34], [2.98, 8.66, 8.53], [4.0, 9.65, 5.82], [9.37, 1.94, 2.13], [7.15, 6.4, 7.66], [0.71, 6.69, 2.65], [1.79, 6.75, 7.04], [6.79, 1.5, 1.92], [4.27, 7.38, 6.84], [8.73, 5.95, 4.2], [0.92, 0.32, 2.59], [9.64, 6.07, 6.63], [3.73, 1.53, 4.42], [1.26, 4.16, 6.91], [1.01, 9.64, 7.24], [2.02, 1.48, 6.36], [7.98, 1.97, 4.24], [0.97, 1.42, 0.3], [5.5, 9.56, 1.51], [7.42, 10.2, 8.12], [0.28, 1.87, 7.91], [5.14, 5.46, 9.49], [1.88, 9.78, 4.74], [5.6, 1.15, 9.96], [2.56, 5.16, 2.93], [9.6, 3.62, 5.44], [4.07, 7.7, 0.61], [1.76, 2.7, 2.32], [1.02, 3.66, 9.44], [7.53, 4.55, 6.05]], "Ta": [[3.35, 3.34, 0.14], [8.46, 2.18, 9.82], [5.84, 8.2, 9.05], [10.15, 8.23, 5.01], [8.33, 9.79, 2.84]]}}, "density": {"method": "The volume that VASP's r²SCAN gave after the learned potential's quench.", "known_error": "Against 31 measured amorphous metals it was 3% high on average, and its root-mean-square error in a change was 9%.", "g_per_cm3": 8.02}}